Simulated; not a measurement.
{"formula": "Li2CrS3", "space_group": "C2/c", "property": "Bader charges", "method": {"name": "r²SCAN, with Bader's analysis of the density", "program": "our DFT code", "known_error": "In our tests on over 100 crystals, our DFT code's and VASP's mean charges of an element differed by 0.01 e in the median, and by about 0.3 e at most, in perchlorates, where our DFT code's match a calculation with all the electrons."}, "notes": ["Sites are numbered by element in the order of the structure's list, and are given only where an element's atoms differ by 0.05 e or more.", "A Bader charge is not an oxidation state: in a salt it's usually smaller, and in an alloy it also counts how the atoms share the space.", "Our own script averages the atoms' charges, and gives any maximum of the density on a bond between two like atoms of a non-metal or metalloid to those atoms.", "Electrons between the atoms, as in an electride, count as an atom's unless the density has a maximum there.", "The remaining notes are on the crystal's structure and ground state.", "Without a U, r²SCAN can turn an insulating sulfide or selenide with moments into a metal, as r²SCAN did GaV₄S₈ in our tests, though most such metals had no gap in HSE06 either.", "r²SCAN can give a metal moments that are too large, or that the real one lacks, and can choose the wrong order."], "values": {"mean_charges_e": {"Li": 0.9, "Cr": 1.44, "S": -1.08}, "charges_of_unlike_sites_e": {"S1": -1.06, "S2": -1.04, "S3": -1.13}, "mean_basin_volumes_Å3": {"Li": 3.5, "Cr": 9.2, "S": 26.2}}, "structure": {"cell": {"a": 6.106, "b": 10.56, "c": 11.945, "beta": 100.03}, "sites": [["Li", "4c", 0.25, 0.25, 0], ["Li", "4e", 0, 0.5813, 0.25], ["Li", "8f", 0.2354, 0.4223, 0.4999], ["Cr", "4e", 0, 0.2498, 0.25], ["Cr", "4e", 0, 0.9169, 0.25], ["S", "8f", 0.102, 0.0841, 0.1354], ["S", "8f", 0.1414, 0.2361, 0.6359], ["S", "8f", 0.1397, 0.4053, 0.1347]], "relaxed_in": "r²SCAN", "starting_structure": "a calculated one from the Materials Project"}, "ground_state": {"method": "r²SCAN", "program": "our DFT code", "energy_above_hull_meV_per_atom": 116, "magnetic_order": "ferromagnetic"}, "run_times": {"this_property": ["Our DFT code, r²SCAN single point with Bader charges (24 atoms, 256 k-points, spin-polarised): 1.9 min on 16 vCPUs (Intel Xeon)."]}}